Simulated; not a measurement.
{"formula": "CaP", "space_group": "P-6m2", "property": "band gap under pressure", "method": {"name": "r²SCAN, from cells of slightly less and more volume with the shape and atoms relaxed, at 0 K", "program": "dft", "known_error": "In our tests of r²SCAN on nine mostly stiff crystals without moments, the gap's dE/d ln V was on average 1.0 eV from the measured one and its dE/dP 7 meV per GPa, though a soft crystal's error per GPa can be many times that."}, "caution": "Some of these results are doubtful; see the notes after them.", "values": {"gap_slope_with_pressure_meV_per_GPa": 4.2, "gap_slope_with_log_volume_eV": -0.22, "least_direct_gap_slope_with_log_volume_eV": -2.24, "hydrostatic_bulk_modulus_GPa": 52.8}, "structure": {"cell": {"a": 4.469, "c": 5.609}, "sites": [["Ca", "1a", 0, 0, 0], ["Ca", "1d", "1/3", "2/3", 0.5], ["P", "2i", "2/3", "1/3", 0.2093]], "relaxed_in": "r²SCAN", "starting_structure": "a calculated one from the Alexandria database"}, "ground_state": {"method": "r²SCAN", "program": "dft", "energy_above_hull_meV_per_atom": 42, "band_gap_eV": 0.57, "magnetic_order": "none"}, "notes_on_the_results": {"notes": ["With 2% less and more volume (steps of 0.02 in ln V), and the shape and atoms relaxed, the pressure changes by +1.10 and −1.01 GPa, which is a bulk modulus of 52.8 GPa. Each 1% of volume changes a by 0.30% and c by 0.40%.", "The r²SCAN gap changes by +3 meV when squeezed and by −6 meV when stretched, so dE/d ln V is −0.22 eV and dE/dP is 4.2 meV per GPa. The two sides differ, so that slope is rough.", "The least direct gap changes by +43 meV when squeezed and by −47 meV when stretched, so its dE/d ln V is −2.24 eV and its dE/dP is 42.4 meV per GPa.", "A slope of under 1 eV in the volume is within the method's error, so even its sign is unsure.", "The remaining notes are on the crystal's structure and ground state.", "The crystal lies 42 meV per atom above another structure of this formula, one from the Materials Project in space group P-62m.", "At its size, the gap in r²SCAN is typically 20 to 40% too narrow, by our tests, and can be under half the real one."]}, "run_times": {"this_property": ["r²SCAN relaxation in a fixed cell, 5 runs (4 atoms, 567 k-points): from 7 s (1 step) to 10 s (3 steps) on 4 vCPUs (Intel Xeon), summing to 41 s.", "r²SCAN single point with band energies, 3 runs (4 atoms, 294 k-points): from 6 s (bands at 53 k-points) to 7 s (bands at 49 k-points) on 4 vCPUs (Intel Xeon), summing to 19 s.", "Together these used 4.0 vCPU-minutes."]}}